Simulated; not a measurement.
{"formula": "Sr5Ge2Si", "space_group": "I4/mcm", "property": "optical response and colour of a metal", "method": {"name": "r²SCAN", "program": "dft", "known_error": "In our tests on 21 metals, its reflectance near 633 nm missed the measured one by 4 percentage points in the median, but by 19 to 28 in copper, TiN and AuAl₂, and in an earlier test by 38 in VN."}, "notes": ["The spectrum is that of independent particles, without local fields or spin–orbit coupling. The free electrons' damping isn't calculated, but taken as 0.1 eV. The transitions between bands are smeared by 0.1 eV, and their lifetimes, which would smooth peaks and dips, are left out.", "A reflectance is a flat surface's at normal incidence, and the colour is that of its mirror reflection in daylight. They and ε are means over polarisations. The film is free-standing and has that mean ε, and the sunlight is AM1.5G. The sphere is far smaller than the wavelength, and a value for a range is a mean over photon energy. The dip is the lowest clear local minimum from 390 to 750 nm, and its place is only rough."], "caution": "Some of these results are doubtful; see the notes after them.", "structure": {"cell": {"a": 8.15, "c": 15.762}, "sites": [["Sr", "4c", 0, 0, 0], ["Sr", "16l", 0.1799, 0.6799, 0.1398], ["Ge", "8h", 0.3872, 0.8872, 0], ["Si", "4a", 0, 0, 0.25]], "relaxed_in": "r²SCAN", "starting_structure": "a calculated one from the Alexandria database"}, "values": {"unscreened_plasma_energy_of_free_electrons_eV": null, "polarisation_of_plasmon_and_onset": "none, as they are those of the mean ε", "lowest_plasmon_eV": null, "interband_onset_eV": null, "reflectance_percent": {"450 nm": 51, "550 nm": 47, "633 nm": 40, "650 nm": 39}, "permittivity_at_633_nm": {"ε1": 15, "ε2": 11}, "dip_in_reflectance": {"wavelength_nm": 720, "reflectance_percent": 36}, "interband_ε2": {"0.5 eV": 3.9, "0.75 eV": 5.8, "1 eV": 6.3, "1.25 eV": 7.3, "1.5 eV": 11, "2 eV": 12, "3 eV": 11, "5 eV": 5.5}, "colour_CIELAB": {"L*": 74, "a*": -4, "b*": -4, "C*": 6}, "sunlight_absorbed_by_an_opaque_piece_percent": 59, "daylight_through_a_10_nm_film_percent": 25, "width_of_hyperbolic_range_eV": 0.0, "absorption_of_a_small_sphere_in_water_um2_per_um3": {"400 to 700 nm": 14, "700 to 1350 nm": 3.7}, "mean_interband_ε2_from_800_to_2500_nm": 6.9}, "ground_state": {"method": "r²SCAN", "program": "dft", "energy_above_hull_meV_per_atom": 35, "magnetic_order": "none"}, "notes_on_the_results": {"notes": ["In this method it is a semimetal, whose few free carriers depend on how the Fermi level is smeared. Their plasma energy comes out about 1.2 eV (1.4 across c and 0.6 along c), which is too rough to count as a value, and the plasmon gets none either.", "Up to 8 eV, the mean ε₂ of the transitions between bands has a local peak of 19 at 2.4 eV. It is already over 1 at 0.3 eV, the lowest energy that is looked at, so no onset is given.", "At 633 nm, depending on the polarisation, it reflects 38% across c and 45% along c, a contrast of 8 points by the unrounded values.", "The absorption of a small sphere of it in water has no strong, clear peak between 0.5 and 5 eV, but rises to 79 μm² per μm³ by 5 eV. The sphere's plasmon needs ε₁ near −3.5 and a small ε₂.", "From 4.56 eV to 4.73 eV, ε₁ is negative for one polarisation and positive for another, and that is the widest of several such stretches. But to count as hyperbolic it has to be larger in size than ε₂ in both, and no such range is 0.05 eV wide. Within that stretch it comes nearest at 4.64 eV, where ε is −0.60 + 5.7i across c and 0.15 + 4.7i along c."]}, "run_times": {"this_property": ["r²SCAN single point with independent-particle optics (16 atoms, 147 k-points, 274 bands, k·p interpolation between the k-points): 3.0 min on 4 vCPUs (AMD EPYC)."]}}